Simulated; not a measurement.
{"formula": "CuSbS3", "space_group": "R-3", "property": "point defect", "of": {"defect": "interstitial S"}, "method": {"name": "DD-RSH-CAM supercell at one k-point, with the atoms held where r²SCAN+rVV10 left them after a search in PBEsol, and corrected for its size", "program": "VASP 6.6.1, with our DFT code for the band gap and the permittivities, and pydefect 0.10.1 for the correction"}, "notes": ["Those differ slightly, which adds to the error of any difference between the runs, and can by itself fail a check.", "Only its likeliest places were calculated, so a lower one may have been missed. Only the nearest neighbours are listed, so longer bonds may be left out.", "The remaining notes are on the crystal's structure and ground state.", "r²SCAN+rVV10 puts Cu's and Ag's filled d levels too high, so such a compound's gap is typically 0.6 to 1.1 eV too narrow, and can close."], "caution": "Some of these results are doubtful; see the notes after them.", "structure": {"cell": {"a": 6.282, "c": 18.16}, "sites": [["Cu", "6c", 0, 0, 0.0752], ["Sb", "6c", 0, 0, 0.3345], ["S", "18f", 0.0033, 0.3522, 0.9168]], "relaxed_in": "r²SCAN+rVV10", "starting_structure": "a calculated one from the Alexandria database"}, "values": {"host_band_gap_eV": 1.11, "stable_charges": [0], "further_charges_may_be_stable": true, "transition_levels": []}, "ground_state": {"method": "r²SCAN+rVV10", "program": "our DFT code", "energy_above_hull_meV_per_atom": 38, "magnetic_order": "none"}, "notes_on_the_results": {"notes": ["Charges from 0 to −2 were calculated, in a supercell of 60 atoms whose images lie 11.3 Å apart. There, at one mean-value k-point, away from Γ, VASP relaxed ten defect structures with PBEsol, and then, with r²SCAN+rVV10, the best at each charge that the defect held. A relaxation stops, often at its first step in the second functional, once it is predicted to gain under 4 meV more in the first or 8 meV in the second, and that gain is counted. One that runs out of steps may have up to 50 meV left. The size correction (after Kumagai and Oba) uses a static permittivity of 7.3 to 18.4 by axis, from our DFT code's perturbation theory with r²SCAN. That functional gives this crystal a direct gap of only 0.34 eV, so the permittivity is a rough one, from a coarse k-mesh that avoids the points of high symmetry.", "VASP then ran DD-RSH-CAM on three of the defect's structures and on the perfect cell, with the atoms held. Those are the states that were stable in r²SCAN or might become so, and the hybrid hasn't tested any other charge. The valence-band top is the perfect cell's highest level, moved by r²SCAN's step from its k-point to the true top, and the gap of 1.1 eV is DD-RSH-CAM's by our DFT code. These values leave out spin–orbit coupling, which narrows the ground state's gap by 0.02 eV. DD-RSH-CAM's share of exact exchange falls from 100% at short range to 8% at long range, which is the inverse of the crystal's electronic permittivity, and is half way between at 0.4 Å. In our tests DD-RSH-CAM gives Cu₂O its measured gap, but makes those of CuCl, CuBr and CuI 0.5 to 0.8 eV too wide.", "The defect is neutral at every Fermi level, with no level found in the gap. No positive state was found to be stable in the gap. No negative state was found to be stable in the gap.", "Counting from the valence-band top, the study from r²SCAN+rVV10's energies, in HSE06's gap of 0.9 eV, has no level in the gap.", "At a charge of 0, it has 1 S at 1.99 Å.", "At a charge of 0, DD-RSH-CAM leaves a force of 0.7 eV/Å, net of any in the perfect cell, on an atom, so that state might gain up to some tenths of an eV by relaxing.", "No run was made at a positive charge, since the search stops where PBEsol shows no level of the defect's own for more holes, so such a state isn't ruled out."], "on_the_method": {"known_error": "This sort of defect wasn't checked systematically, but donors' levels deeper than 0.1 eV were 0.4 eV from measured ones on average, and anion vacancies' 0.2 eV."}}, "run_times": {"this_property": ["Our DFT code, r²SCAN DFPT permittivity and Born charges with their ground state (10 atoms, 200 k-points, further k-points of its own for the field's response): 9 s on one H100 GPU.", "Our DFT code, RPA@r²SCAN dielectric matrix at one q-point with its ground state (10 atoms, 4 k-points, 863 empty bands, 150 eV screening cutoff): 12 s on 16 vCPUs (Intel Xeon).", "Our DFT code, DD-RSH-CAM single point (10 atoms, 81 k-points): 43 s on 16 vCPUs (AMD EPYC).", "Our DFT code, DD-RSH-CAM's screened stand-in single point with band energies (10 atoms, 81 k-points, bands at 2 k-points): 66 s on 16 vCPUs (AMD EPYC).", "Our DFT code, r²SCAN single point, 2 runs (10 atoms): 8 s (4×4×4 k-mesh) and 12 s (200 k-points) on 4 vCPUs (AMD EPYC).", "Our DFT code, r²SCAN single point with band energies (10 atoms, 100 k-points, bands at 112 k-points): 9 s on 16 vCPUs (AMD EPYC).", "Our DFT code, r²SCAN single point with band energies (10 atoms, 100 k-points, bands at 13 k-points): 15 s on 4 vCPUs (AMD EPYC).", "Our DFT code, HSE06 single point with band energies (10 atoms, 81 k-points, bands at 2 k-points): 77 s on 16 vCPUs (AMD EPYC).", "Our DFT code, HSE06 single point (10 atoms, 81 k-points): 57 s on 16 vCPUs (AMD EPYC).", "Our DFT code, r²SCAN single point with band energies (10 atoms, 98 k-points, bands at 4 k-points): 6 s on 4 vCPUs (AMD EPYC).", "Our DFT code, r²SCAN DFPT permittivity and Born charges with their ground state (10 atoms, 50 k-points): 2.4 min on 16 vCPUs (AMD EPYC).", "Our DFT code, r²SCAN DFPT Γ-point phonons with their ground state (10 atoms, 50 k-points): 8.3 min on 16 vCPUs (AMD EPYC).", "pydefect, finite-size charge corrections, 8 runs: 2 to 3 s each on 4 vCPUs (AMD EPYC), summing to 21 s.", "Its runs, timed or not, include those on the perfect crystal, and the semilocal search for the defect's structures."]}}